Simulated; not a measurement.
{"step": "CH3CCH* → CH2CCH* + H*", "face": "hexagonal MoSi₂(10-11)", "about": "Part of a network of reactions for the thermal atomic layer deposition of MoSi2 on itself. The slab was cut from the crystal at rev-vdW-DF2's lattice (a = 4.612, c = 6.600 Å), and is 6.8 Å thick, with its lowest 45% of atoms held and Si outermost. In rev-vdW-DF2 it had the lowest surface energy, by only 0.7%, of 24 endings of 6 low-index faces that aren't polar, each in its smallest cell, at chemical potentials midway between those of the film's equilibria with its two neighbouring solids. In rev-vdW-DF2's tests of this slab with Cl, CO and an adatom, a finer k-mesh than the energies' moved an energy of adsorption by up to 0.02 eV (1.5%), a wider cell (where the site was the same) by 0.02 eV (1.3%), and more held layers by 0.03 eV (2.0%), where the percentages are of those energies' mean size. The solid MoSi2 of a cycle's reactions is the usual form, against which this one's static energy is +0.028 eV an atom in rev-vdW-DF2. The film is taken to be this form of the crystal, though it may grow in another, or be amorphous.", "method": "Plane-wave PAW DFT in our DFT code. rev-vdW-DF2 made the structures and vibrations, from starts that learned potentials proposed, and r²SCAN+rVV10, optB88-vdW and RPBE are single points on those structures. optB88-vdW is close kin to rev-vdW-DF2, so their agreement shows little, and RPBE has no dispersion, so it binds large fragments too weakly. A star marks what is adsorbed. Each fragment is alone in its cell on a clean face, where a film that grows is crowded and rough. Energies are electronic, with no zero-point energy unless they say so. The slab is Mo18Si42, with its lowest 27 atoms held, in a cell of 1.07 nm² by 22.5 Å, with a dipole correction. Its k-mesh is 2×2 shifted for structures and 3×3 for energies, which are extrapolated from a Gaussian smearing of 0.2 eV. Each energy had a search for lower electronic states. rev-vdW-DF2's also tested for a magnet, and the other methods have spin only where it found one. Wavenumbers are with the slab held still, so by the reduced mass the stretch of a bond to one of its atoms is too low, by up to about half where that atom is much the lighter. Reactants and products are each at their lowest found, and apart, from runs that aren't among those timed here. Free molecules and solids were relaxed in rev-vdW-DF2 too, in cells and meshes of their own, and each method has one cutoff for them and the slab. Atoms count as bonded within 1.22 times the sum of their covalent radii plus 0.1 Å, and hollows of different stacking aren't told apart.", "search": "The learned potential PET-MAD began 18 scans and 40 guesses with the bonds half made, and refined the lowest, which it also tried at 24 other places. Another learned potential climbed from 32 copies of the lowest tops. DFT tried 1 of the lowest paths, and a lower one may exist. Moves between sites and conformers are taken to be faster than the step. One calculator jumped between all these structures, which is the likely cause of any warning on its trajectory's energy.", "known_errors": ["Against 15 barriers of small molecules on Ru, Rh, Ir and NiAl, derived from measurements (three are those of functionals that match molecular beams, one of them RPBE), the mean absolute error was 0.41 eV (46% of the mean size) in rev-vdW-DF2, 0.50 (55%) in r²SCAN+rVV10, 0.35 (39%) in optB88-vdW and 0.16 (18%) in RPBE. On average rev-vdW-DF2 put the 7 from the gas 0.56 eV (77%) too low, the 5 splittings on the surface 0.29 eV (31%) too low and the 3 recombinations 0.28 eV (22%) too high. In rev-vdW-DF2, 29 differences between them of over 0.2 eV (0.87 on average) were 58% off, and 86% had the right sign. So rev-vdW-DF2 missed our pass mark (0.2 eV and 25%, with differences under 50% off and 85% right in sign). RPBE met it. Trends between faces are barely tested. No measured case had a halogen, a precursor or a large ligand, or was on Mo or a silicide.", "A random 162 steps were searched again on PET-MAD alone, about three times as hard and from another seed. In rev-vdW-DF2 its top was over 0.1 eV lower (about 14% of a typical barrier) in 24, and that much higher in 11. Only 10 of the lower ones were converged saddles that lead to the products, and those were at most 0.5 eV lower.", "As a test of the program alone, VASP made r²SCAN+rVV10 single points on the same structures for 1099 steps of smaller fragments without spin. Its barriers differed from our DFT code's by a mean 0.004 eV (0.6% of their mean size), and by at most 0.03."], "outcome": "The top is a saddle that was converged on DFT's forces, with a negative curvature along its mode. DFT relaxations from its two sides gave the structures before and after it. Those could stop at 0.05 eV/Å, so either may be a shelf and no true minimum.", "top_above_the_reactants_eV": {"rev-vdW-DF2": 0.61, "r²SCAN+rVV10": 0.66, "optB88-vdW": 0.68, "RPBE": 0.86, "range": "0.25 eV, 36% of their mean size (0.07 eV without RPBE)"}, "top_above_the_free_molecule_eV": {"rev-vdW-DF2": -2.01, "r²SCAN+rVV10": -2.19, "optB88-vdW": -1.88, "RPBE": -0.85, "range": "1.34 eV, 77% of their mean size (0.31 eV without RPBE)", "signs": "agree"}, "reaction_energy_eV": {"rev-vdW-DF2": -0.06, "r²SCAN+rVV10": -0.04, "optB88-vdW": -0.03, "RPBE": 0.2, "range": "0.26 eV, of values near zero (0.03 eV without RPBE)", "signs": "differ, but only by RPBE's"}, "rates": {"about": "By transition-state theory, at kT/h over the highest in free energy of the top and the two sides, with no tunnelling, diffusion or count of equivalent paths. Where two fragments meet, a constant is per site, and is to be multiplied by both coverages. The adsorbate's atoms vibrate harmonically on a rigid slab, with imaginary modes and those under 50 cm⁻¹ raised to that, which understates the entropy of what is loosely bound.", "°C": [200, 300, 400], "forward": {"rev-vdW-DF2_zero_point_change_to_the_top_eV": -0.16, "rev-vdW-DF2_prefactor_over_the_top_at_300_°C_per_s": "2.8e+12", "log10_rate_constant_per_s": {"rev-vdW-DF2": [7.6, 8.5, 9.1], "r²SCAN+rVV10": [7.1, 8.1, 8.8], "optB88-vdW": [6.8, 7.9, 8.6], "RPBE": [5.0, 6.3, 7.3], "range": [2.6, 2.2, 1.8], "range_without_RPBE": [0.8, 0.6, 0.5]}}, "backward": {"rev-vdW-DF2_zero_point_change_to_the_top_eV": -0.03, "rev-vdW-DF2_prefactor_over_the_top_at_300_°C_per_s": "8.0e+12", "log10_rate_constant_per_s": {"rev-vdW-DF2": [6.1, 7.3, 8.2], "r²SCAN+rVV10": [5.7, 7.0, 7.9], "optB88-vdW": [5.6, 6.9, 7.8], "RPBE": [6.2, 7.4, 8.3], "range": [0.6, 0.5, 0.5], "range_without_RPBE": [0.5, 0.4, 0.4]}}, "from_the_gas": {"about": "Of an ideal gas that is trapped at every collision, and then either leaves or takes this step, on 15 sites a nm².", "collisions_per_site_and_s_at_10_Pa": [13000.0, 12000.0, 11000.0], "log10_chance_per_collision": {"rev-vdW-DF2": [0.0, 0.0, 0.0], "r²SCAN+rVV10": [0.0, 0.0, 0.0], "optB88-vdW": [0.0, 0.0, 0.0], "RPBE": [0.0, 0.0, 0.0], "range": [0.0, 0.0, 0.0], "range_without_RPBE": [0.0, 0.0, 0.0]}}}, "in_rev-vdW-DF2": {"apart": {"CH3CCH*": "C to 1 Mo and 1 Si (×2)", "CH2CCH*": "C to 1 Mo and 1 Si (×2); C to 1 Mo", "H*": "H to 1 Mo and 1 Si"}, "along_the_path": {"before": {"eV_against_the_top_on_the_structures_mesh": -0.11, "parting_C4–H6_Å": 1.18, "bonded": "C to 1 Mo and 1 Si (×2); C to 1 Mo; H to 1 Mo"}, "top": {"eV_against_the_top_on_the_structures_mesh": 0.0, "parting_C4–H6_Å": 1.53, "bonded": "C to 1 Mo and 1 Si (×2); C to 1 Mo; H to 1 Mo and 1 Si"}, "after": {"eV_against_the_top_on_the_structures_mesh": -0.07, "parting_C4–H6_Å": 2.0, "bonded": "C to 1 Mo and 1 Si (×2); C to 1 Mo; H to 1 Mo and 1 Si"}}, "at_the_top": {"bonds_to_the_slab_Å": {"C1–Si(s)": [1.86], "C1–Mo(s)": [2.42], "C3–Si(s)": [1.92], "C3–Mo(s)": [2.39], "C4–Mo(s)": [2.5], "H6–Mo(s)": [1.84], "H6–Si(s)": [1.86]}, "own_bonds_Å": {"C1–H2": 1.1, "C1–C3": 1.48, "C3–C4": 1.42, "C4–H5": 1.09, "C4–H7": 1.1}, "bader_charge_e": -1.86, "bader_charges_e": {"C1": -0.9, "H2": 0.03, "C3": -0.76, "C4": -0.11, "H5": 0.05, "H6": -0.22, "H7": 0.04}, "work_function_eV": {"clean": 5.07, "with_it": 4.57}, "d_band_centre_of_the_bonded_atoms_when_clean_eV": -0.19, "largest_move_of_a_slab_atom_Å": 0.47, "wavenumbers_cm-1": "710i 224 291 324 371 444 470 539 677 763 884 958 1064 1091 1154 1283 1423 1513 2976 3000 3060", "structure_Å": "C1 0.00 0.00 0.44; H2 0.65 -0.27 1.28; C3 -0.75 1.27 0.60; C4 -0.26 2.36 1.37; H5 -0.99 3.01 1.86; H6 0.28 3.56 0.57; H7 0.67 2.23 1.92; Mo(s) 1.24 0.00 -1.63; Si(s) -0.99 -1.28 -0.48; Mo(s) -0.08 2.82 -1.09; Si(s) -2.59 1.24 0.06; Si(s) 0.94 5.20 0.00"}}, "notes": ["No barrier was sought between the gas and its adsorbed state."], "run_times": ["a search for a fragment's poses with the learned potential PET-MAD (67 atoms): 533 s on 16 vCPUs (Intel Xeon).", "a search for a step's saddles with the learned potential PET-MAD (67 atoms): 467 s on 16 vCPUs (Intel Xeon).", "rev-vdW-DF2 search for a saddle and its ends in our DFT code, with the learned potential PET-MAD choosing the steps (67 atoms): 141 s on 16 vCPUs (AMD EPYC).", "rev-vdW-DF2 relaxation of a slab in our DFT code (60 atoms): 35 s on 16 vCPUs (Intel Xeon).", "rev-vdW-DF2 single point on a slab in our DFT code, with a search for lower electronic states, 3 runs (60 to 67 atoms): 17 to 277 s each on 16 vCPUs (AMD EPYC).", "r²SCAN+rVV10 single point on a slab in our DFT code, with a search for lower electronic states, 2 runs (60 to 67 atoms): 61 to 64 s each on 16 vCPUs (AMD EPYC).", "optB88-vdW single point on a slab in our DFT code, with a search for lower electronic states, 2 runs (60 to 67 atoms): 38 to 101 s each on 16 vCPUs (AMD EPYC, Intel Xeon).", "RPBE single point on a slab in our DFT code, with a search for lower electronic states, 2 runs (60 to 67 atoms): 34 to 66 s each on 16 vCPUs (Intel Xeon).", "searches for saddles and their ends with a learned potential, and not DFT (67 atoms): 16 s on one shared H100.", "rev-vdW-DF2 force constants of an adsorbate by finite differences in our DFT code, 2 runs (67 atoms): 244 to 655 s each on 16 vCPUs (Intel Xeon)."]}